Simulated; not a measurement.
{"series": "Exchange of F in WO2F2 with a co-reactant, in the gas", "what_changes": "the co-reactant", "about": "These values are gathered from the members' own records, and the series may have further members that aren't given here. A pair of members is compared in the methods that have both. The methods disagree on it if two put it in opposite orders, each by more than any stated margin, and it's otherwise too close to tell if one is within that margin. Signs are counted likewise. A percentage is null where the mean size is within the margin. Agreement between methods doesn't show that they're right.", "quantities": [{"quantity": "the reaction's enthalpy at 298 K, in kJ/mol", "methods_and_checks": ["Single points, in Gaussian bases, on PBE0-D3(BJ) structures, with shared vibrational and spin–orbit terms. CCSD(T) is in a triple-zeta basis, with MP2's correction to quadruple zeta. A member may never have been made. The check that follows covers only the members that are marked as within it. On 30 measured exchange enthalpies (nearly all the mean, per ligand, of replacing all of a centre's halides, methyls or hydrides with HF or water), ωB97M-V is off by a mean of 5 kJ/mol (11%), and passes the marks that were set beforehand."], "members": [{"member": "H2, which leaves H on the centre and gives H–F", "ωB97M-V": 111.9, "PBE0-D3(BJ)": 110.4, "r²SCAN-D4": 132.1, "ωB97M(2)": 111.7, "CCSD(T)": 111.5}, {"member": "SiH4, which leaves H on the centre and gives SiH3–F", "ωB97M-V": 1.7, "PBE0-D3(BJ)": 10.3, "r²SCAN-D4": 17.9, "ωB97M(2)": 2.2, "CCSD(T)": -0.1}, {"member": "NH3, which leaves NH2 on the centre and gives H–F", "ωB97M-V": 31.8, "PBE0-D3(BJ)": 28.0, "r²SCAN-D4": 38.9, "ωB97M(2)": 31.5, "CCSD(T)": 29.9}], "agreement": {"margin": 4.0, "all methods": {"on_each_member's_sign": {"agree": 2, "disagree": 0, "too_close_to_tell": 1}, "on_each_pair's_order": {"agree": 3, "disagree": 0}}, "PBE0-D3(BJ) against ωB97M-V": {"on_each_member's_sign": {"agree": 2, "disagree": 0, "too_close_to_tell": 1}, "on_each_pair's_order": {"agree": 3, "disagree": 0}, "mean_difference": 1.1, "mean_absolute_difference_as_percent_of_the_mean_size": 9.6, "mean_absolute_difference_in_changes_between_members_as_percent_of_their_mean_size": 11.3}, "r²SCAN-D4 against ωB97M-V": {"on_each_member's_sign": {"agree": 2, "disagree": 0, "too_close_to_tell": 1}, "on_each_pair's_order": {"agree": 3, "disagree": 0}, "mean_difference": 14.5, "mean_absolute_difference_as_percent_of_the_mean_size": 29.9, "mean_absolute_difference_in_changes_between_members_as_percent_of_their_mean_size": 11.9}, "ωB97M(2) against ωB97M-V": {"on_each_member's_sign": {"agree": 2, "disagree": 0, "too_close_to_tell": 1}, "on_each_pair's_order": {"agree": 3, "disagree": 0}, "mean_difference": 0.0, "mean_absolute_difference_as_percent_of_the_mean_size": 0.7, "mean_absolute_difference_in_changes_between_members_as_percent_of_their_mean_size": 0.7}, "CCSD(T) against ωB97M-V": {"on_each_member's_sign": {"agree": 2, "disagree": 0, "too_close_to_tell": 1}, "on_each_pair's_order": {"agree": 3, "disagree": 0}, "mean_difference": -1.37, "mean_absolute_difference_as_percent_of_the_mean_size": 2.8, "mean_absolute_difference_in_changes_between_members_as_percent_of_their_mean_size": 1.4}}}, {"quantity": "the saddle point's enthalpy over the separate reactants at 298 K, in kJ/mol", "methods_and_checks": ["Single points, in Gaussian bases, on PBE0-D3(BJ) structures, with shared vibrational and spin–orbit terms. CCSD(T) is in a triple-zeta basis, with MP2's correction to quadruple zeta. A member may never have been made. The check that follows covers only the members that are marked as within it. A check on 9 measured activation energies (of β-hydride elimination from alkyls of B, Al and Ga, and of the decay of SiH4, Si2H6 and GeH4) missed its marks, as only 5 gave a saddle in PBE0. With ωB97M-V added for such saddles, 9 of the same cases give one, and ωB97M-V is off by a mean of 10 kJ/mol (6.3%), and most on Si2H6, whose saddle lies under its products. Its changes between like molecules are 83% off, and too few are clear for a verdict. Any complex of the two reactants isn't calculated here. Where a Lewis acid meets a base such as NH3 or H2O, the barrier from their complex can be higher by 100 kJ/mol or more."], "members": [{"member": "H2, which leaves H on the centre and gives H–F", "ωB97M-V": 139.3, "PBE0-D3(BJ)": 129.8, "r²SCAN-D4": 133.2, "ωB97M(2)": 135.3, "CCSD(T)": 141.3}, {"member": "SiH4, which leaves H on the centre and gives SiH3–F", "ωB97M-V": 62.9, "PBE0-D3(BJ)": 61.9, "r²SCAN-D4": 63.3, "ωB97M(2)": 59.5, "CCSD(T)": 63.1}, {"member": "NH3, which leaves NH2 on the centre and gives H–F", "note": "In enthalpy the saddle lies below the separate products, so parting those takes more than this barrier.", "ωB97M-V": 31.8, "PBE0-D3(BJ)": 26.4, "r²SCAN-D4": 28.7, "ωB97M(2)": 29.0, "CCSD(T)": 31.1}], "agreement": {"margin": 4.0, "all methods": {"on_each_member's_sign": {"agree": 3, "disagree": 0}, "on_each_pair's_order": {"agree": 3, "disagree": 0}}, "PBE0-D3(BJ) against ωB97M-V": {"on_each_member's_sign": {"agree": 3, "disagree": 0}, "on_each_pair's_order": {"agree": 3, "disagree": 0}, "mean_difference": -5.3, "mean_absolute_difference_as_percent_of_the_mean_size": 6.8, "mean_absolute_difference_in_changes_between_members_as_percent_of_their_mean_size": 7.9}, "r²SCAN-D4 against ωB97M-V": {"on_each_member's_sign": {"agree": 3, "disagree": 0}, "on_each_pair's_order": {"agree": 3, "disagree": 0}, "mean_difference": -2.93, "mean_absolute_difference_as_percent_of_the_mean_size": 4.1, "mean_absolute_difference_in_changes_between_members_as_percent_of_their_mean_size": 6.0}, "ωB97M(2) against ωB97M-V": {"on_each_member's_sign": {"agree": 3, "disagree": 0}, "on_each_pair's_order": {"agree": 3, "disagree": 0}, "mean_difference": -3.4, "mean_absolute_difference_as_percent_of_the_mean_size": 4.4, "mean_absolute_difference_in_changes_between_members_as_percent_of_their_mean_size": 1.1}, "CCSD(T) against ωB97M-V": {"on_each_member's_sign": {"agree": 3, "disagree": 0}, "on_each_pair's_order": {"agree": 3, "disagree": 0}, "mean_difference": 0.5, "mean_absolute_difference_as_percent_of_the_mean_size": 1.2, "mean_absolute_difference_in_changes_between_members_as_percent_of_their_mean_size": 2.5}}}]}